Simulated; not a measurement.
{"formula": "Sr3Ru4Ge4", "space_group": "I-43m", "property": "Bader charges", "method": {"name": "r²SCAN, with Bader's analysis of the density", "program": "our DFT code", "known_error": "In our tests on over 100 crystals, our DFT code's and VASP's mean charges of an element differed by 0.01 e in the median, and by about 0.3 e at most, in perchlorates, where our DFT code's match a calculation with all the electrons."}, "notes": ["A Bader charge is not an oxidation state: in a salt it's usually smaller, and in an alloy it also counts how the atoms share the space.", "Our own script averages the atoms' charges, and gives any maximum of the density on a bond between two like atoms of a non-metal or metalloid to those atoms.", "Electrons between the atoms, as in an electride, count as an atom's unless the density has a maximum there."], "structure": {"cell": {"a": 7.705}, "sites": [["Sr", "6b", 0, 0.5, 0.5], ["Ru", "8c", 0.1294, 0.1294, 0.1294], ["Ge", "8c", 0.3142, 0.3142, 0.3142]], "relaxed_in": "r²SCAN", "starting_structure": "a calculated one, made by putting other elements into a structure from the Materials Project or the Crystallography Open Database and relaxing it with the learned potential PET-OMat"}, "values": {"mean_charges_e": {"Sr": 1.36, "Ru": -0.61, "Ge": -0.41}, "mean_basin_volumes_Å3": {"Sr": 18.9, "Ru": 20.5, "Ge": 22.5}}, "ground_state": {"method": "r²SCAN", "program": "our DFT code", "energy_above_hull_meV_per_atom": 29, "magnetic_order": "none"}, "run_times": {"this_property": ["Our DFT code, r²SCAN single point with Bader charges (11 atoms, 8×8×8 k-mesh): 32 s on 4 vCPUs (AMD EPYC)."]}}